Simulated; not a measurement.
{"formula": "MnSe2", "space_group": "Pa-3", "property": "relaxed structure and ground state", "method": {"name": "r²SCAN+D4", "program": "dft", "in_general": "The crystal is relaxed with density functional theory in a plane-wave PAW code, using r²SCAN+D4, with spin. That is r²SCAN, a meta-GGA functional, with the D4 correction for dispersion forces. DFT starts from a learned potential's guess (PET-MAD or PET-OMat) where that lies near the starting structure, and from the starting structure too where the guess goes far. A few collinear magnetic orders are tried wherever a moment survives, and the relaxation keeps the starting symmetry unless such an order lowers it. All this is at 0 K, for perfectly ordered crystals, without zero-point energy, spin–orbit coupling or a Hubbard U. D4 adds an attraction between pairs of atoms, whose strength goes by their elements, their numbers of neighbours and their estimated charges, and a term for triples. For many elements the pairs' strength can change abruptly with the number of neighbours, which put steps of up to 40 meV per atom in the energies of their measured crystals as we scaled the cells. Such steps turned up with Be, Na, Mg, K, Ca, Cr, Mn, Fe, Co, Ni, Rb, Sr, Tc, Ru, Pd, In, Sn, Cs, Ba, Eu, Re, Os, Tl and Pb, though seldom with some of them. Smaller ones, of up to about 7 meV per atom, also turned up with some of the other elements, most often Mo and W."}, "notes": ["The dispersion term of r²SCAN+D4 can change abruptly with an atom's number of neighbours. As we scaled measured crystals' cells, this put steps of up to 36 meV per atom in the energies of some with Mn. We didn't check this crystal or its elements' references for such a step. One could make its cell and energy wrong."], "structure": {"cell": {"a": 6.371}, "sites": [["Mn", "4a", 0, 0, 0], ["Se", "8c", 0.392, 0.392, 0.392]], "relaxed_in": "r²SCAN+D4", "starting_structure": "a measured one from the Crystallography Open Database", "before_relaxation": {"space_group": "Pa-3", "cell": {"a": 6.417}, "sites": [["Mn", "4a", 0, 0, 0], ["Se", "8c", 0.393, 0.393, 0.393]]}}, "values": {"volume_Å3_per_atom": 21.55, "density_g_per_cm3": 5.47, "formation_energy_eV_per_atom": -0.656, "band_gap_eV": 0.71, "least_direct_gap_eV": 0.94, "magnetic_order": "antiferromagnetic", "net_spin_moment_μB_per_formula_unit": 0.0, "largest_atomic_spin_moment_μB": 4.32}, "measured": ["Measured at an unlisted temperature: a = 6.417 Å (Elliott, Journal of the American Chemical Society, 1937; COD 1010097). Cells that old were often given in kX units, and so may be 0.2% too short. The relaxed volume is 2.1% smaller. In the measured cell, the relaxed fractional coordinates put every atom within 0.02 Å of its measured place."], "notes_on_the_results": {"notes": ["Relaxed MnSe₂: space group Pa-3, 12 atoms in the primitive cell, 21.55 Å³ per atom, 5.47 g/cm³", "Neighbours: Mn has 6 Se at 2.68 Å [MnSe₆ octahedron, angles 86 to 94°]. Se has 1 Se at 2.38 Å and 3 Mn at 2.68 Å.", "DFT ends in this structure both from the starting structure and from a learned potential's guess.", "Formation energy: −0.656 eV per atom, from antiferromagnetic δ-Mn (space group Im-3m, not its usual form) and trigonal Se (space group P3_121).", "Magnetism: antiferromagnetic, with no net moment. Spins are opposed in 2/3 of the Mn–Mn pairs at 4.50 Å and in 1/3 at 6.37 Å. The moments within atomic spheres, whose radii are about 0.4 of each atom's shortest bond and so grow with it, are Mn ±4.32 μB.", "This is the lowest state found from 11 collinear starts. On one structure close to the final one, rougher runs with fewer k-points give the states these energies in meV per Mn, by the share of Mn–Mn pairs that are opposed: this order (2/3 at 4.50 Å and 1/3 at 6.37 Å), −120; 2/3 at 4.50 Å and none at 6.37 Å, −117; half at 4.50 Å and all at 6.37 Å, −100; 1/3 at 4.50 Å and 1/3 at 6.37 Å, −70; parallel, 0. With each relaxed and with the full k-points, this state lies 112 meV per Mn below parallel spins. In the list, the state at 0 is a metal.", "This order shifts atoms by up to 0.01 Å, which is averaged out in the structure above. Before that averaging, Mn has 6 Se at 2.66 to 2.69 Å.", "Band gap (r²SCAN+D4): 0.71 eV, indirect. The least direct gap is 0.94 eV. That is in the zone of the magnetic cell, which is twice as large as the crystal's primitive cell and folds its bands."]}, "run_times": {"this_calculation": ["r²SCAN+D4 single point, 5 runs (12 atoms, spin-polarised): from 6 s (32 k-points) to 10 s (128 k-points, light settings) on 4 vCPUs (AMD EPYC), summing to 41 s.", "r²SCAN+D4 single point, 27 runs (spin-polarised): from 6 s (12 atoms, 128 k-points, light settings) to 24 s (24 atoms, 64 k-points, light settings) on 16 vCPUs (AMD EPYC), summing to 5.6 min.", "r²SCAN+D4 relaxation, 10 runs (spin-polarised): from 7 s (12 atoms, 250 k-points, 2 steps) to 63 s (24 atoms, 48 k-points, 5 steps) on 16 vCPUs (AMD EPYC), summing to 4.7 min.", "r²SCAN+D4 relaxation (12 atoms, 54 k-points, spin-polarised, 2 steps): 8 s on 4 vCPUs (AMD EPYC).", "r²SCAN+D4 single point with band energies, 2 runs (24 atoms, 64 k-points, spin-polarised): 45 s (bands at 35 k-points) and 60 s (bands at 70 k-points) on 16 vCPUs (AMD EPYC).", "Together these used 3.3 vCPU-hours."]}}